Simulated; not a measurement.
{"formula": "Dy2NiAs2", "space_group": "P6_3/mmc", "property": "Seebeck coefficient against doping and temperature", "of": {"carriers": "electrons"}, "method": {"name": "Boltzmann equation at a constant relaxation time, on r²SCAN's bands with spin–orbit coupling", "program": "VASP 6.6.1 and BoltzTraP2 26.3.1", "known_error": "In our tests on six undoped semimetals at 300 K, it had the wrong sign in four, and missed the measured coefficients by 9 to 177 μV/K. In later tests with our DFT code on ScAs and WSi₂, whose bands overlap by over 1 eV, it had the right signs, and missed their small coefficients by up to 7 μV/K. Our only test on a doped crystal whose bands overlap by over 0.1 eV in r²SCAN was Cu₃SbSe₄, which is really a semiconductor, and there it missed measured coefficients by up to 340 μV/K."}, "notes": ["The bands are VASP's, with its own PAW files, since our DFT code can't give spin–orbit coupling with the PAW files that we made to hold 4f in the core. So their gap without the coupling can differ from the ground state's.", "Each mass is that of one parabolic band with as many electrons and the same conductivity or Seebeck coefficient. Those are of the electrons alone, and count the undoped crystal's own among them.", "The values without an axis are for grains of all orientations side by side.", "While one sign of carrier conducts, the coefficient depends on how the relaxation time changes with energy, and not on its length. The second set of values has scattering in proportion to the density of states, which in doped crystals missed measurements by more, nearly always falling short, and sometimes had the wrong sign. Among undoped semimetals it had the measured sign in CoSi, NbP, NbAs, TaAs and ScAs, but on r²SCAN's bands not in Fe₂VAl.", "Doping only moves the Fermi level in the static crystal's bands, which is crude at 10²¹ per cm³. Phonon drag and polarons are left out, and whether the crystal can be so doped or so heated isn't calculated.", "The remaining notes are on the crystal's structure and ground state.", "Dy is calculated as trivalent, with its 4f electrons held in the core, so their moment and levels are left out. Its PAW file is pslibrary's, regenerated with an added f projector that was set by agreement with VASP."], "caution": "Some of these results are doubtful; see the notes after them.", "values": {"net_doping_per_cm3": [1e+18, 1e+19, 1e+20, 1e+21], "seebeck_coefficient_microvolt_per_K": {"300 K": [-8, -9, -10, -18], "600 K": [-17, -17, -19, -28], "900 K": [-24, -24, -25, -34]}, "seebeck_coefficient_with_scattering_by_density_of_states_microvolt_per_K": {"300 K": [12, 12, 12, -2], "600 K": [13, 13, 12, 0], "900 K": [11, 11, 11, 1]}, "seebeck_coefficient_by_axis_microvolt_per_K": {"a": {"300 K": [-7, -7, -9, -20], "600 K": [-14, -14, -16, -29], "900 K": [-18, -18, -19, -31]}, "c": {"300 K": [-14, -14, -13, -9], "600 K": [-31, -31, -30, -24], "900 K": [-51, -51, -50, -43]}}, "conductivity_over_relaxation_time_1e18_per_ohm_m_s": {"300 K": [87, 87, 88, 100], "600 K": [91, 91, 92, 100], "900 K": [95, 95, 96, 110]}, "conductivity_over_relaxation_time_by_axis_1e18_per_ohm_m_s": {"a": {"300 K": [100, 100, 100, 120], "600 K": [110, 110, 110, 130], "900 K": [120, 120, 120, 130]}, "c": {"300 K": [56, 56, 57, 62], "600 K": [54, 54, 55, 62], "900 K": [52, 52, 53, 61]}}, "undoped_seebeck_coefficient_microvolt_per_K": {"300 K": -8, "600 K": -17, "900 K": -24}, "undoped_seebeck_coefficient_with_scattering_by_density_of_states_microvolt_per_K": {"300 K": 12, "600 K": 13, "900 K": 11}, "undoped_seebeck_coefficient_by_axis_microvolt_per_K": {"a": {"300 K": -7, "600 K": -14, "900 K": -18}, "c": {"300 K": -14, "600 K": -31, "900 K": -51}}, "undoped_conductivity_over_relaxation_time_1e18_per_ohm_m_s": {"300 K": 87, "600 K": 91, "900 K": 95}, "undoped_conductivity_over_relaxation_time_by_axis_1e18_per_ohm_m_s": {"a": {"300 K": 100, "600 K": 110, "900 K": 120}, "c": {"300 K": 56, "600 K": 54, "900 K": 52}}, "undoped_carriers_of_each_sign_per_cm3": {"300 K": 9.3e+20, "600 K": 1e+21, "900 K": 1.1e+21}, "fermi_level_above_the_conduction_band_bottom_eV": {"300 K": [0.38, 0.39, 0.39, 0.46], "600 K": [0.38, 0.38, 0.39, 0.46], "900 K": [0.37, 0.37, 0.38, 0.45]}, "conductivity_mass_in_electron_masses": {"300 K": [0.61, 0.61, 0.62, 0.71], "600 K": [0.64, 0.64, 0.65, 0.72], "900 K": [0.67, 0.68, 0.68, 0.75]}, "seebeck_mass_in_electron_masses": {"300 K": [1.1, 1.1, 1.2, 1.8], "600 K": [1.2, 1.2, 1.3, 1.6], "900 K": [1.3, 1.3, 1.3, 1.5]}, "highest_power_factor_over_relaxation_time_1e10_W_per_m_K2_s": {"300 K": 3.3, "600 K": 8.1, "900 K": 12}, "doping_at_that_power_factor_per_cm3": {"300 K": 1e+21, "600 K": 1e+21, "900 K": 1e+21}, "seebeck_coefficient_at_that_power_factor_microvolt_per_K": {"300 K": -18, "600 K": -28, "900 K": -34}, "overlap_of_these_bands_eV": 1.07}, "structure": {"cell": {"a": 4.073, "c": 14.223}, "sites": [["Dy", "4f", "1/3", "2/3", 0.6175], ["Ni", "2b", 0, 0, 0.25], ["As", "2a", 0, 0, 0], ["As", "2c", "1/3", "2/3", 0.25]], "relaxed_in": "r²SCAN", "starting_structure": "a calculated one from the Materials Project"}, "ground_state": {"method": "r²SCAN", "program": "our DFT code", "energy_above_hull_meV_per_atom": 27, "magnetic_order_without_4f_moments": "none"}, "notes_on_the_results": {"notes": ["The undoped crystal's own electrons and holes change the coefficient by 10 μV/K or more up to 10²¹ per cm³ at 300 K, up to 10²¹ at 600 K and up to 10²¹ at 900 K, and the second set's often at heavier doping and lower temperature too. Those values hang on the overlap, and on giving electrons and holes the same relaxation time. r²SCAN can close a real gap. In our DFT code and without spin–orbit coupling, HSE06 gives these bands no gap.", "The bands have an overlap of 1.07 eV, against an overlap of 1.03 eV without spin–orbit coupling. A narrow gap or an overlap can change much with the method, and these results with it. The 4f electrons of Dy are held in the core. That leaves out their moments, which would scatter the carriers, and their levels, which may lie in the gap and trap them.", "Within 0.3 eV of their bottom, the conduction bands have minima at M (3 valleys). Valleys with a barrier of under 15 meV between them count as one.", "BoltzTraP2 interpolated the bands from 649 k-points that symmetry leaves distinct, and misses further points in and around the overlap by about 3 meV.", "If the real crystal has a gap, even HSE06 may leave it too narrow or closed, since the structure was relaxed without one, which can move the bonds that set it.", "The undoped values hang on the overlap, and the coefficient above all on the assumption that electrons and holes have the same relaxation time. At 300, 600 and 900 K the two sets disagree even in its sign, so the bands alone don't settle it.", "The highest power factor is sought among the dopings of 10¹⁷ to 10²¹ per cm³ that give the coefficient the carriers' own sign, and leave the Fermi level within 0.5 eV of the overlap. At 300, 600 and 900 K it is still rising at one of those limits. At 300, 600 and 900 K its coefficient is under 100 μV/K in size, so the carriers' own conduction of heat would leave a poor thermoelectric."]}, "run_times": {"this_property": ["VASP, r²SCAN single point, 2 runs (10 atoms): 6.0 min (50 k-points, light settings) and 8.4 min (300 k-points) on 4 vCPUs (AMD EPYC).", "VASP, r²SCAN single point with band energies (10 atoms, 300 k-points, bands at 78 k-points): 5.7 min on 16 vCPUs (Intel Xeon).", "VASP, r²SCAN+SOC single point with band energies, 4 runs (10 atoms, 300 k-points): from 24 min (bands at 24 k-points) to 1.7 h (bands at 254 k-points) on 16 vCPUs, summing to 4.8 h.", "BoltzTraP2, band interpolation and Boltzmann transport (10 atoms, 28 bands, 649 irreducible k-points): 40 s on 4 vCPUs (Intel Xeon).", "BoltzTraP2, band interpolation and search for valleys (10 atoms, 28 bands, 649 irreducible k-points): 26 s on 4 vCPUs (Intel Xeon).", "Together these used 80 vCPU-hours."]}}